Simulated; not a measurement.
{"formula": "Ca2VO3", "space_group": "P-3m1", "property": "refractive index and optical absorption", "method": {"name": "r²SCAN+U by independent particles, moved to HSE06's gap, without excitons, local fields, phonons or spin–orbit coupling", "program": "dft", "known_error": "We have no test on magnets, and in our tests on 54 other crystals with direct gaps over 1.2 eV, it missed the refractive index measured below the gap by 3% on average."}, "notes": ["In a magnet one shift for all transitions is crude, and those within an ion's own shell, which colour many such crystals, are missing. Its magnetic order, with its orbitals, has less symmetry than the given structure, and so adds to any difference between polarisations. Domains, or warmth, would average that part out.", "The onsets share the error of HSE06's gap. In our tests on seven magnetic oxides of Ti or V, HSE06's gap was 0.9 to 2.2 eV wider than the measured one.", "The remaining notes are on the crystal's structure and ground state.", "In our tests on oxides, the gap in r²SCAN with a U missed measured ones by 0.5 eV on average, and was about as often too wide as too narrow.", "r²SCAN+U can choose the wrong magnetic order, or give one to a crystal that really has none."], "caution": "Some of these results are doubtful; see the notes after them.", "structure": {"cell": {"a": 3.285, "c": 7.888}, "sites": [["Ca", "2d", "1/3", "2/3", 0.3215], ["V", "1a", 0, 0, 0], ["O", "1b", 0, 0, 0.5], ["O", "2d", "1/3", "2/3", 0.8547]], "relaxed_in": "r²SCAN+U (U = 1 eV on V)", "starting_structure": "a calculated one from the Open Quantum Materials Database"}, "values": {"refractive_index_at_long_wavelengths": 2.03, "electronic_permittivity": 4.1, "refractive_index_at_589_nm": 2.09, "refractive_index_at_589_nm_by_polarisation": {"across c": 2.07, "along c": 2.14}, "birefringence_at_long_wavelengths": 0.062, "birefringence_at_589_nm": 0.081, "abbe_number": 20, "onset_of_direct_absorption_at_1_per_μm_eV": 3.43, "onset_above_band_gap_eV": 0.3, "onset_of_direct_absorption_at_10_per_μm_eV": 3.85, "direct_absorption_at_589_nm_per_μm": 0, "efficiency_of_an_ideal_solar_cell_0.5_μm_thick_by_direct_absorption_percent": 1.8}, "ground_state": {"method": "r²SCAN+U", "program": "dft", "energy_above_hull_meV_per_atom": 27, "magnetic_order": "antiferromagnetic"}, "notes_on_the_results": {"notes": ["Every transition is moved up by 0.81 eV, which makes the least direct gap 3.16 eV, as in HSE06. The band gap in HSE06 is 3.13 eV, and without phonons nothing is absorbed between the two.", "The transition across r²SCAN+U's least direct gap is weak: its Kane energy 2|p|²/m is 0.03 eV, as a mean over polarisations (0.04 across c and 0.00 along c). Several states lie at each end, and the Kane energy is summed over those at one end. The first transition at that point whose mean Kane energy is 1 eV or more lies 1.20 eV higher.", "Some polarisation reaches 1 per μm at 3.41 eV, and at 3.56 eV all of them do, a spread of 0.15 eV. By axis, it is first reached at 3.44 eV across c and 3.42 eV along c. In between, the strongest absorption falls back to 1.6 per μm, at 3.50 eV.", "Up to 10 eV, the mean ε₂, smoothed, has peaks of 2.7 at 4.1 eV, 5.2 at 8.9 eV and 4.7 at 9.7 eV.", "Sunlight (AM1.5G) offers 1.2 mA/cm² above the band gap of 3.13 eV, of which a film 500 nm thick on a mirror, with no reflection at its front, absorbs 0.7. With only the radiative loss of a perfect absorber with that gap, a film's efficiency would be 1.8%.", "The order of its spins splits polarisations that the given structure makes alike, so the spread of the onsets is unsure, and the birefringence may owe something to that order.", "The remaining notes are on the crystal's structure and ground state.", "The lowest calculated mixture of competing phases rests on the fitted energy of V, with which that metal's compounds are usually off by 0.1 eV for each of its atoms, and seldom by over 0.3. Alloys and other metal-rich compounds of V are left out in r²SCAN+U, and one of them might lower the mixture.", "A non-collinear magnetic order, of which none was calculated, is likely to be lower.", "In its magnetic order, a distortion shifts atoms by up to 0.03 Å, which is averaged out in the structure that is given."]}, "run_times": {"this_property": ["HSE06 single point with band energies (24 atoms, 36 k-points, bands at 3 k-points, spin-polarised): 47 s on 16 vCPUs (AMD EPYC).", "r²SCAN+U single point with independent-particle optics, 2 runs (24 atoms, 144 k-points, spin-polarised): 34 s (1 k-point for the optics, 94 empty bands) and 29 min (127 empty bands) on 16 vCPUs (AMD EPYC).", "Together these used 8.1 vCPU-hours."]}}